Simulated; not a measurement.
{"formula": "TiRhIrCu", "space_group": "Pmmm", "property": "Mössbauer parameters", "of": {"nucleus": "193Ir"}, "method": {"name": "r²SCAN", "program": "dft", "known_error": "These runs use the DFT code's usual PAW data, as the ground state did."}, "notes": ["The hyperfine field rests on the calculated magnetic order, leaves out its orbital and dipolar parts, which can be as large, and isn't given as a value. It has hardly been tested at this nucleus, and may be several times off.", "Spin–orbit coupling is left out, which can move the gradients at and beside Ir. In our tests it moved some heavy elements' by next to nothing, and Bi's in Bi₂Se₃ by over half.", "The gradients are those of the magnetic state, whose order, uneven filling of the orbitals or slight distortion can give a site a gradient or an asymmetry that the structure's symmetry forbids.", "Where the asymmetry is near 1, the signs and Vzz's axis say little."], "caution": "The crystal's structure or ground state is in some doubt; see the notes after the results.", "structure": {"cell": {"a": 3.529, "b": 3.914, "c": 3.928}, "sites": [["Ti", "1a", 0, 0, 0], ["Rh", "1f", 0.5, 0.5, 0], ["Ir", "1d", 0.5, 0, 0.5], ["Cu", "1g", 0, 0.5, 0.5]], "relaxed_in": "r²SCAN", "starting_structure": "a calculated one from the Alexandria database"}, "values": {"sites": {"Ir": {"isomer_shift_mm_per_s": 0.81, "quadrupole_splitting_mm_per_s": -2.36, "Vzz_1e21_V_per_m2": -13.6, "asymmetry": 0.88, "Vzz_axis": "along b", "contact_hyperfine_field_T": null}}}, "ground_state": {"method": "r²SCAN", "program": "dft", "energy_above_hull_meV_per_atom": 49, "magnetic_order": "ferromagnetic", "kind_of_order_is_decided_in_this_method": false}, "notes_on_the_results": {"notes": ["The parameters are for atoms at rest. Velocities are for the γ ray of 73 keV. The splitting has the sign of eQVzz, for the ground level's tabulated quadrupole moment Q of +751 mb (Stone, IAEA, INDC(NDS)-0833, 2021).", "At Ir the calculation gives a contact hyperfine field of −1.8 T, counted as positive along the crystal's net spin moment.", "By Löwdin's projections in the DFT code, Ir's d orbitals hold 8.10 electrons, and dxy + dx²−y² − (dxz + dyz)/2 − dz² is −0.01, with z along the axis of Vzz. These counts move charge from anions to cations, so they compare only between sites with like neighbours, and to about 0.03 electron. A positive imbalance makes Vzz more positive, but uneven p orbitals, which aren't counted, often outweigh it.", "The isomer shift is against Ir metal, from the density at the nucleus by a straight line that is fitted to the measured shifts of 7 sites. So few sites make the known error itself unsure, and five of them are complex ions, which we calculated in salts of our own choice.", "The remaining notes are on the crystal's structure and ground state.", "The magnetic order is undecided, since the lowest states are too close to rank with confidence. DFT often gives a metal weak moments that the real one lacks, so this one's may not be real."]}, "run_times": {"this_property": ["r²SCAN single point with electric field gradients (4 atoms, 17,600 k-points, spin-polarised): 2.6 min on 16 vCPUs (Intel Xeon).", "r²SCAN single point with electric field gradients on a coarser k-mesh as a check (4 atoms, 7,140 k-points, spin-polarised): 79 s on 16 vCPUs (Intel Xeon).", "r²SCAN single point (4 atoms, 3,744 k-points, spin-polarised): 70 s on 16 vCPUs (AMD EPYC).", "Together these used 82 vCPU-minutes."]}}